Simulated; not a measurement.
{"formula": "CoAl3", "space_group": "C2/m", "property": "optical response and colour of a metal", "method": {"name": "r²SCAN", "program": "dft", "known_error": "In our tests on 21 metals, its reflectance near 633 nm missed the measured one by 4 percentage points in the median, but by 19 to 28 in copper, TiN and AuAl₂, and in an earlier test by 38 in VN."}, "notes": ["The spectrum is that of independent particles, without local fields or spin–orbit coupling. The free electrons' damping isn't calculated, but taken as 0.1 eV. The transitions between bands are smeared by 0.1 eV, and their lifetimes, which would smooth peaks and dips, are left out.", "A reflectance is a flat surface's at normal incidence, and the colour is that of its mirror reflection in daylight. They and ε are means over polarisations. The film is free-standing and has that mean ε, and the sunlight is AM1.5G. The sphere is far smaller than the wavelength, and a value for a range is a mean over photon energy.", "The lowest plasmon is taken as the first energy at which ε₁ rises through zero with an ε₂ under 2, or under 5 if that zero is sharp. The strongest peak of energy loss can lie far higher. Over 8 eV ε₁ often grazes zero, so the plasmon can be many eV wide, and another zero could have counted. Its energy hasn't been tested against measurement.", "The remaining notes are on the crystal's structure and ground state.", "r²SCAN puts the magnetic metals Cr, Fe and Co too low in energy beside many of their compounds, so one that has been made can seem unstable, most of all where that element is among its competing phases."], "values": {"unscreened_plasma_energy_of_free_electrons_eV": 3.23, "least_unscreened_plasma_energy_over_polarisations_eV": 1.91, "polarisation_of_plasmon_and_onset": "in the direction in which the crystal conducts best", "lowest_plasmon_eV": 17.77, "interband_onset_eV": null, "reflectance_percent": {"450 nm": 52, "550 nm": 49, "633 nm": 49, "650 nm": 49}, "permittivity_at_633_nm": {"ε1": 15, "ε2": 20}, "interband_ε2": {"0.5 eV": 33, "0.75 eV": 25, "1 eV": 20, "1.25 eV": 16, "1.5 eV": 14, "2 eV": 20, "3 eV": 23, "5 eV": 12}, "colour_CIELAB": {"L*": 76, "a*": 1, "b*": -2, "C*": 3}, "sunlight_absorbed_by_an_opaque_piece_percent": 50, "daylight_through_a_10_nm_film_percent": 20, "width_of_hyperbolic_range_eV": 0.0, "absorption_of_a_small_sphere_in_water_um2_per_um3": {"400 to 700 nm": 8.4, "700 to 1350 nm": 4.9}, "mean_interband_ε2_from_800_to_2500_nm": 20}, "structure": {"cell": {"a": 16.84, "b": 4.053, "c": 7.431, "beta": 115.94}, "sites": [["Co", "4i", 0.012, 0, 0.3219], ["Co", "4i", 0.2835, 0, 0.7773], ["Al", "2a", 0, 0, 0], ["Al", "2d", 0, 0.5, 0.5], ["Al", "4i", 0.1285, 0, 0.6616], ["Al", "4i", 0.2, 0, 0.3986], ["Al", "4i", 0.2439, 0, 0.0982], ["Al", "4i", 0.4088, 0, 0.1017], ["Al", "4i", 0.414, 0, 0.7288]], "relaxed_in": "r²SCAN", "starting_structure": "a calculated one from the Alexandria database"}, "ground_state": {"method": "r²SCAN", "program": "dft", "energy_above_hull_meV_per_atom": 1, "magnetic_order": "none"}, "notes_on_the_results": {"notes": ["The free electrons' plasma energy is 3.23 eV (4.4 along b, 2.9 at 7° from c and 1.9 nearly perpendicular to the bc plane). The plasmon is given for light polarised in the direction in which the crystal conducts best. That polarisation's ε₁ first rises through zero at 1.10 eV, but with an ε₂ of 16 that is too damped to count as a plasmon. The lowest zero that is sharp, or has little loss, is the plasmon at 17.77 eV.", "Up to 8 eV, the mean ε₂ of the transitions between bands has a local peak of 24 at 3.3 eV. For light polarised in the direction in which the crystal conducts best, the ε₂ of the transitions between bands is already over 1 at 0.3 eV, the lowest energy that is looked at, so no onset is given. A clear window, in which it stays under 1 just above the plasmon, is looked for only where the plasmon lies under 5 eV.", "At 633 nm, depending on the polarisation, the reflectance runs from 47 to 52%, a contrast of 5 points.", "The absorption of a small sphere of it in water has no strong, clear peak between 0.5 and 5 eV, but rises to 40 μm² per μm³ by 5 eV. The sphere's plasmon needs ε₁ near −3.5 and a small ε₂.", "From 0.3 eV, the lowest energy that is looked at, to 1.10 eV, ε₁ is negative for one polarisation and positive for another, and that is the widest of several such stretches. But to count as hyperbolic it has to be larger in size than ε₂ in both, and no such range is 0.05 eV wide. Within that stretch it comes nearest at 0.66 eV, where ε is −19 + 29i along b and 14 + 22i at 45° from a."]}, "run_times": {"this_property": ["r²SCAN single point with independent-particle optics (16 atoms, 288 k-points, 91 empty bands): 12 min on 16 vCPUs (AMD EPYC)."]}}